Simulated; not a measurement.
{"formula": "Ca2RhIr3Ga4", "space_group": "P-4m2", "property": "relaxed structure and formation energy", "method": {"name": "r²SCAN", "program": "our DFT code", "known_error": "On alloys and other crystals with few anions or none in our tests, it missed measured formation enthalpies by 0.05 eV per atom and volumes by 1.5% on average. Its competing phases and elements may have used any of our builds. Put on one zero, their energies agreed within 0.13 meV per atom in nine of ten, but about one magnetic run in fifty ended in another state."}, "notes": ["A learned potential took the relaxation's first steps, and DFT finished it. No distortion of lower symmetry was looked for, except any that an order of spins or orbitals brings, so the crystal may be unstable against one.", "The values with spin–orbit coupling rest on a further run, with no atom moved. All the others leave it out. In our tests on six compounds, our DFT code and VASP differed by 0.01 eV per atom on average in the coupling's effect on the formation energy.", "The hull is built from a list of measured and predicted phases of these elements, in the same method. Most of those were relaxed by a learned potential and then loosely by DFT, which in a few left the potential's cell as it was.", "In our tests the cohesive energies of 22 transition metals missed by 0.4 eV per atom on average, and a compound carries its elements' errors in proportion.", "The states at the Fermi level are averaged over about 0.1 eV.", "A label such as Ir1 counts that element's sites, in the structure's order.", "The formation energy is relative to fcc Ca, fcc Rh, fcc Ir and α-Ga.", "Our list of phases has no other structure of this formula, so none was compared."], "values": {"formation_energy_eV_per_atom": -0.694, "energy_above_hull_meV_per_atom": 0, "cohesive_energy_eV_per_atom": 4.93, "band_gap_eV": 0.0, "states_at_fermi_level_per_eV_per_atom": 0.33, "unenhanced_sommerfeld_coefficient_mJ_per_K2_per_mol_of_atoms": 0.77, "density_g_per_cm3": 9.51, "volume_Å3_per_atom": 18.14, "magnetic_order": "none", "formation_energy_with_spin_orbit_eV_per_atom": -0.674, "band_gap_with_spin_orbit_eV": 0.0, "states_at_fermi_level_with_spin_orbit_per_eV_per_atom": 0.34, "dimensions_of_bonding": 3, "is_polar": false, "nearest_neighbours_Å": {"Ir–Ga": 2.47, "Rh–Ga": 2.47, "Ca–Rh": 3.21}, "neighbours": {"Ca": "2 Rh at 3.21 Å, 6 Ir (2 at 3.21 and 4 at 3.28 Å) and 8 Ga (4 at 3.21 and 4 at 3.37 Å)", "Rh": "4 Ga at 2.47 Å, 4 Ir at 3.00 Å and 4 Ca at 3.21 Å [distorted cuboctahedron]", "Ir1": "4 Ga at 2.47 Å, 4 Rh at 3.00 Å and 4 Ca at 3.21 Å [distorted cuboctahedron]", "Ir2": "5 Ga (1 at 2.47 and 4 at 2.49 Å) and 4 Ca at 3.28 Å", "Ga1 and Ga2": "4 Ir at 2.49 Å, 4 Ga at 3.00 Å and 4 Ca at 3.37 Å", "Ga3": "3 Ir at 2.47 Å, 2 Rh at 2.47 Å and 4 Ca at 3.21 Å"}, "shortest_distances_of_other_pairs_Å": {"Ir–Ir": 3.98}, "lowest_mixture_of_other_formulas": [{"formula": "CaIr2Ga2", "space_group": "P4/nmm", "share_of_atoms": 0.5, "formation_energy_eV_per_atom": -0.661, "structure_is_from": "OQMD"}, {"formula": "CaRhIrGa2", "space_group": "I-4m2", "share_of_atoms": 0.5, "formation_energy_eV_per_atom": -0.723, "structure_is_from": "Alexandria"}], "energy_above_that_mixture_meV_per_atom": -2}, "structure": {"cell": {"a": 4.246, "c": 10.065}, "sites": [["Ca", "2g", 0, 0.5, 0.2394], ["Rh", "1a", 0, 0, 0], ["Ir", "1b", 0.5, 0.5, 0], ["Ir", "2g", 0, 0.5, 0.6296], ["Ga", "1c", 0.5, 0.5, 0.5], ["Ga", "1d", 0, 0, 0.5], ["Ga", "2g", 0, 0.5, 0.8746]], "relaxed_in": "r²SCAN", "before_relaxation": {"source": "a calculated one from the Alexandria database", "space_group": "P-4m2", "cell": {"a": 4.274, "c": 10.213}, "sites": [["Ca", "2g", 0, 0.5, 0.2384], ["Rh", "1a", 0, 0, 0], ["Ir", "1b", 0.5, 0.5, 0], ["Ir", "2g", 0, 0.5, 0.6305], ["Ga", "1c", 0.5, 0.5, 0.5], ["Ga", "1d", 0, 0, 0.5], ["Ga", "2g", 0, 0.5, 0.8738]]}}, "notes_on_the_results": {"notes": ["The relaxed crystal is itself among the listed phases, one from Alexandria.", "No lower state came from starting with parallel spins."]}, "run_times": {"relaxation_and_ground_state": ["The learned potential PET-MAD, first guess at the structure, which DFT may not use (10 atoms): 14 s on 4 vCPUs (AMD EPYC).", "Our DFT code, r²SCAN single point, 5 runs (10 atoms): from 12 s (196 k-points, light settings) to 21 s (486 k-points) on 4 vCPUs (AMD EPYC), summing to 89 s.", "Our DFT code, r²SCAN relaxation (10 atoms, 200 k-points, 5 steps): 23 s on 4 vCPUs (AMD EPYC).", "Our DFT code, r²SCAN single point with band energies (10 atoms, 256 k-points, bands at 126 k-points): 14 s on 16 vCPUs (AMD EPYC).", "Our DFT code, r²SCAN single point with density of states (10 atoms, 147 k-points, 1,176-point k-mesh for the density of states): 32 s on 4 vCPUs (AMD EPYC).", "Our DFT code, r²SCAN+SOC single point with density of states (10 atoms, 147 k-points, 1,176-point k-mesh for the density of states): 38 s on 16 vCPUs (AMD EPYC).", "Together these used 24 vCPU-minutes."]}}